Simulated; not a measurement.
{"reaction": "[WO₂(OH)₂(H₂O)₂] + C₆H₆O₂ ⇌ [WO(C₆H₄O₂)(OH)₂(H₂O)] + 2 H₂O", "what": "Exchange of hydroxide, oxide or water for C₆H₆O₂, to give W(VI) with 1 × catecholate, at a net charge of 0", "ligand": {"name": "catecholate", "as_a_neutral_molecule": "C₆H₆O₂", "SMILES_without_its_movable_protons,_and_with_its_donors_numbered": "[O-:1]c1ccccc1[O-:2]"}, "about": "An equilibrium in water at 25 °C and infinite dilution, of the sort that decides what wet etches, cleans and polishes dissolve and keep in solution. A complex here has one central atom, and is given in its lowest form found, with whatever number of bound waters that has. Ions and ligands are crossed to fill series, so many of these species would really precipitate, polymerise or react further, or form too slowly to be seen, and none of that is considered.", "series": ["Exchange of hydroxide, oxide or water for C₆H₆O₂, to give M(VI) with 1 × catecholate, at a net charge of 0", "Exchange of hydroxide, oxide or water for L, with a charge of 0, to give W(VI) with 1 × L, at a net charge of 0", "Exchange of hydroxide, oxide or water for C₆H₆O₂, to give W(VI) with n × catecholate, at a net charge of 0", "Exchange of hydroxide, oxide or water for C₆H₆O₂, to give W(VI) with 1 × catecholate, at a net charge of q"], "method": {"solvent": "There are two models of the water, both inside a continuum. The fuller one gives each solute 12 explicit outer waters, beyond any that are bound to its centre. The other has no outer waters. The continuum has no hydrogen bonds, and hydrates small or highly charged ions too weakly, so without outer waters a reaction that neutralises charge is often too favourable by many powers of ten.", "structures": "The learned potential OrbMol-v2, with a cheap continuum and corrections from DFT, searched the number of bound waters, the donors, the protons' places, the shape and the conformation. The lowest forms were then relaxed in B3LYP-D4 by PySCF, in C-PCM water with SMD's radii, with def2-SVP on H to F, def2-TZVP on heavier atoms (less the main groups' f functions), and diffuse functions on N, chalcogens and halogens. They were ranked by their free energy in ωB97M-V, the main method, less 8 kJ/mol for each bound water, which is our estimate of its gain from outer waters. The lowest was given outer waters, as were any close second and any likely form with one or two more bound waters, which may last only among outer ones. The lowest of those was then taken, by that method and the potential's vibrations, or by DFT's own where those were in doubt. It's used in every method. The model with no outer waters uses the form from which that cluster was begun, which needn't be its own lowest. Except under its clusters, a species is described below as it is with no outer waters.", "outer_waters": "The learned potential searched about 250 arrangements of the outer waters on that form, and B3LYP-D4 relaxed the whole of the likeliest cluster in which the solute keeps its protons and ligands. Its vibrations are from one-sided differences of DFT's forces, less the potential's estimate of their anharmonic error. A solute X has the chemical potential of X(H₂O)₁₂, less that of (H₂O)₁₂ at a twelfth of the liquid's concentration. One minimum so stands for the liquid's many arrangements. Bound waters may come off as it relaxes, which leaves more than 12 outer ones, and those further ones are subtracted at water's own chemical potential. The solute's conformation isn't searched again among the waters, so it may keep an inner hydrogen bond that they would really open. A free ligand, or an ion with only water's ligands, usually has the mean of two or three independent searches. Any CCSD(T) value with outer waters is ωB97M-V's, plus what CCSD(T) changes in the reaction without them, in which each proton is for this counted as H₃O⁺ less H₂O. There is none if a species has another form among the waters.", "free_energies": "All methods share the terms for nuclear motion: a rigid rotor with B3LYP-D4's unscaled harmonic vibrations, from differences of its forces, with Grimme's free-rotor entropy for modes under about 100 cm⁻¹. Small imaginary wavenumbers, which waters' nearly free turns often give, count as real. The terms include the spin's multiplicity and the symmetry number, which for a complex and its clusters is that of its donors on the nearest ideal polyhedron, halved if it's chiral and its ligand isn't. A linear complex has the whole molecule's, if that is larger. Other forms, conformers and orbital degeneracy aren't counted. Solutes are at 1 mol/L, and water is the pure liquid.", "stand_ins": "So it searched again, with a closed-shell element standing in for the centre, for the outer waters of [WO₂(OH)₂(H₂O)₂], and for the outer waters of [WO(C₆H₄O₂)(OH)₂(H₂O)]. DFT relaxed both results with the real element, and the second was taken if it was clearly lower or a new form.", "energies": "Final energies are single points by PySCF, in the def2-TZVPD basis with density fitting, in SMD's continuum of water at 25 °C, with SMD18's radii for Br and I and at least 2 Å for each metal. Elements past Kr have def2's scalar-relativistic core potentials, and there is no other relativity, no spin–orbit coupling and no counterpoise correction. The second continuum is C-PCM, with 1.2 times the van der Waals radii (1.32 Å for H, and at least 2.4 Å for metals) and no surface tensions. The values in a vacuum are on the same structures. There most ions with two or more negative charges don't bind their last electrons, which only the basis holds in. CCSD(T) is a composite estimate of its basis limit in a vacuum, with ωB97M-V's solvation energy added: Hartree–Fock in quadruple zeta, MP2's correlation extrapolated from triple and quadruple zeta (both by PySCF), and Psi4's DLPNO-CCSD(T) less its local MP2 in triple zeta, with its normal cut-offs, but for a tight one on pairs and looser ones on triples. The bases are jun-cc-pV(n+d)Z for H, B to F and Al to Cl, cc-pwCVnZ for the d block, and aug-cc-pwCVnZ less its highest diffuse shell for the heavier p block, with core potentials from Cu on. The d block's outer cores and the heavier p block's d shells are correlated, and other cores are frozen. On 14 small reactions of ours, the local approximation was 0.014 eV (0.6% of their mean size) from canonical CCSD(T) on average, and at most 0.04 eV (3%), and bound every complex a little too weakly. The local approximation can err more for a metal's oxo ions than for other species. On seven such reactions it was within 0.04 eV of canonical CCSD(T) for four, and off by 1.0, 2.2 and 2.3 powers of ten for the rest, the last being for HMnO₄'s pKa with no outer waters, which it puts at −2.0 against the canonical −4.3 (about 50% off).", "water": "With outer waters, a water molecule's chemical potential is the step from (H₂O)₁₂ to (H₂O)₁₃, by the means of about 16 searches of each. Without them, it's that of one molecule in the continuum, at 55.34 mol/L.", "properties": "Charges, spins and Wiberg's bond orders are of ωB97M-V's orbitals in SMD, in intrinsic atomic orbitals that are built on the free atoms' Hartree–Fock orbitals. The frontier levels are that calculation's too, where the lowest empty one is often a diffuse state, and the dipole is about the centre of mass.", "tests": "Of 464 species that were searched again with twice the starts, 13 came out over 14 kJ/mol lower with outer waters, which is 2.5 powers of ten in a constant, and 13 as much higher. The largest fall was 25 kJ/mol. Of 925 searches of outer waters on ions that had several, 1 ended over 25 kJ/mol above their middle one, or the lower of two. Such a stray is left out, but wouldn't be noticed in a complex with a ligand, which nearly always has only one. In 189 reactions with no outer waters, ωB97M-V/def2-QZVPPD was 2.9 kJ/mol from the main method on average (4.2% of their free energies' mean size). In 189 reactions with no outer waters, ωB97M-V by Psi4 was 0.9 kJ/mol from the main method on average (1.3% of their free energies' mean size).", "runs": "The runs below include those on rival forms, whose warnings needn't apply to the forms that are used."}, "results": [{"model": "with 12 outer waters", "equation": "[WO₂(OH)₂(H₂O)₂] + C₆H₆O₂ ⇌ [WO(C₆H₄O₂)(OH)₂(H₂O)] + 2 H₂O", "known_error": "We found too few measured constants of this sort to check it. As a rough guide, this is the check of our binding constants. Against 553 binding constants that were measured, or follow from measured constants, ωB97M-V's values with 12 outer waters were 2.5 powers of ten off on average (50% of their mean size), with a mean error of +1.8.", "scatter": "Independent searches of one solute's outer waters scatter by about 6 kJ/mol, which here is a standard deviation of about 1.3 in the value.", "log₁₀ K of exchange": {"ωB97M-V": 3.6, "PBE0-D3(BJ)": 6.0, "r²SCAN-D4": 4.9}}, {"model": "with no outer waters", "equation": "[WO₂(OH)₂(H₂O)₂] + C₆H₆O₂ ⇌ [WO(C₆H₄O₂)(OH)₂(H₂O)] + 2 H₂O", "known_error": "We found too few measured constants of this sort to check it. As a rough guide, this is the check of our binding constants. Against 553 binding constants that were measured, or follow from measured constants, ωB97M-V's values with no outer waters were 9.3 powers of ten off on average (185% of their mean size), with a mean error of +9.3.", "log₁₀ K of exchange": {"ωB97M-V": 3.3, "PBE0-D3(BJ)": 4.3, "r²SCAN-D4": 4.6, "LC-ωPBE-D3(BJ)": 4.2}, "in_another_continuum": {"ωB97M-V in C-PCM": 4.2}}], "free_energy's_parts_kJ_per_mol": {"ωB97M-V energy in a vacuum": -56.3, "ωB97M-V SMD solvation": 45.4, "B3LYP-D4 nuclear motion, with spin and symmetry": -8.0, "total with no outer waters": -18.9, "ωB97M-V change to the model with outer waters": -1.6, "total with 12 outer waters": -20.4}, "second_search": {"about": "The species were searched again, with twice the starts and other random numbers, and their outer waters once more. The record's other values are the first search's.", "equation": "[WO₂(OH)₂(H₂O)₂] + C₆H₆O₂ ⇌ [WO(C₆H₄O₂)(OH)₂(H₂O)] + 2 H₂O", "ωB97M-V's log₁₀ K of exchange": {"with 12 outer waters": 4.0, "with no outer waters": 3.4}, "ωB97M-V_free_energy_above_the_first_search's_form_with_no_outer_waters_kJ_per_mol": {"[WO₂(OH)₂(H₂O)₂]": -0.3, "C₆H₆O₂": -0.1, "[WO(C₆H₄O₂)(OH)₂(H₂O)]": -1.1}}, "species": [{"species": "[WO₂(OH)₂(H₂O)₂]", "spin": "singlet", "coordination_number": 6, "shape": "distorted octahedral", "opposite_each_other": ["H₂O and O", "H₂O and O"], "bonds_to_the_centre": [{"donor": "O", "B3LYP-D4_lengths_Å": [1.736, 1.736], "ωB97M-V_bond_orders": [1.66, 1.66]}, {"donor": "OH", "B3LYP-D4_lengths_Å": [1.942, 1.942], "ωB97M-V_bond_orders": [0.75, 0.75]}, {"donor": "H₂O", "B3LYP-D4_lengths_Å": [2.368, 2.371], "ωB97M-V_bond_orders": [0.2, 0.2]}], "ωB97M-V_charges_e": {"W": 2.06, "O, on average": -0.73, "OH, on average": -0.44, "H₂O, on average": 0.14}, "most_positive_proton": {"on": "O", "ωB97M-V_charge_e": 0.435, "B3LYP-D4_bond_length_Å": 0.972}, "ωB97M-V_levels_eV": {"highest filled": -10.735, "lowest empty": 0.649}, "ωB97M-V_dipole_D": 15.81, "ωB97M-V_SMD_solvation_energy_kJ_per_mol": -199.1, "CCSD_T1_diagnostic": 0.0209, "B3LYP-D4_zero_point_energy_kJ_per_mol": 213.3, "symmetry_number": 2, "searched": {"relaxations by the learned potential": 264, "constitutions ranked by DFT": 16, "forms that DFT began to relax": 6}, "other_forms": [{"form": "[WO₂(OH)₂(H₂O)]", "spin": "singlet", "shape": "trigonal bipyramidal", "donors": {"O": 2, "OH": 2, "H₂O": 1}, "free_energy_above_it_with_no_outer_waters_kJ_per_mol": {"ωB97M-V": 1.0, "PBE0-D3(BJ)": -3.0, "r²SCAN-D4": 3.3, "LC-ωPBE-D3(BJ)": -0.4}}, {"form": "[WO₂(OH)₂]", "spin": "singlet", "shape": "tetrahedral", "donors": {"O": 2, "OH": 2}, "free_energy_above_it_with_no_outer_waters_kJ_per_mol": {"ωB97M-V": 2.8, "PBE0-D3(BJ)": -4.5, "r²SCAN-D4": 8.2, "LC-ωPBE-D3(BJ)": -1.0}}], "its_clusters_with_outer_waters": [{"hydrogen_bonds_given_to_the_outer_waters": 6, "hydrogen_bonds_taken_from_them": 5, "ωB97M-V_charge_on_them_e": 0.2, "B3LYP-D4_bonds_to_the_centre_Å": {"O": [1.749, 1.761], "OH": [1.928, 1.93], "H₂O": [2.247, 2.318]}, "ωB97M-V_chemical_potential_less_that_with_no_outer_waters_kJ_per_mol": -12.8}, {"hydrogen_bonds_given_to_the_outer_waters": 4, "hydrogen_bonds_taken_from_them": 5, "ωB97M-V_charge_on_them_e": 0.04, "B3LYP-D4_bonds_to_the_centre_Å": {"O": [1.741, 1.744], "OH": [1.932, 1.949], "H₂O": [2.291, 2.396]}, "ωB97M-V_chemical_potential_less_that_with_no_outer_waters_kJ_per_mol": 10.9}, {"hydrogen_bonds_given_to_the_outer_waters": 6, "hydrogen_bonds_taken_from_them": 6, "ωB97M-V_charge_on_them_e": 0.17, "B3LYP-D4_bonds_to_the_centre_Å": {"O": [1.741, 1.758], "OH": [1.93, 1.941], "H₂O": [2.297, 2.316]}, "ωB97M-V_chemical_potential_less_that_with_no_outer_waters_kJ_per_mol": -12.2}]}, {"species": "C₆H₆O₂", "spin": "singlet", "the_ligands'_movable_protons_are_on": {"phenolic O": 2}, "most_positive_proton": {"on": "O", "ωB97M-V_charge_e": 0.426, "B3LYP-D4_bond_length_Å": 0.97}, "ωB97M-V_most_negative_donor's_charge_e": -0.57, "ωB97M-V_levels_eV": {"highest filled": -8.312, "lowest empty": 1.026}, "ωB97M-V_dipole_D": 3.54, "ωB97M-V_SMD_solvation_energy_kJ_per_mol": -33.1, "CCSD_T1_diagnostic": 0.0114, "B3LYP-D4_zero_point_energy_kJ_per_mol": 284.4, "symmetry_number": 1, "searched": {"relaxations by the learned potential": 132, "constitutions ranked by DFT": 1, "forms that DFT began to relax": 2}, "its_clusters_with_outer_waters": [{"hydrogen_bonds_given_to_the_outer_waters": 2, "hydrogen_bonds_taken_from_them": 3, "ωB97M-V_charge_on_them_e": 0.05, "ωB97M-V_chemical_potential_less_that_with_no_outer_waters_kJ_per_mol": 5.6}, {"hydrogen_bonds_given_to_the_outer_waters": 2, "hydrogen_bonds_taken_from_them": 3, "ωB97M-V_charge_on_them_e": 0.03, "ωB97M-V_chemical_potential_less_that_with_no_outer_waters_kJ_per_mol": 10.7}, {"hydrogen_bonds_given_to_the_outer_waters": 2, "hydrogen_bonds_taken_from_them": 3, "ωB97M-V_charge_on_them_e": 0.04, "ωB97M-V_chemical_potential_less_that_with_no_outer_waters_kJ_per_mol": 4.7}]}, {"species": "[WO(C₆H₄O₂)(OH)₂(H₂O)]", "spin": "singlet", "coordination_number": 6, "shape": "distorted octahedral", "opposite_each_other": ["H₂O and O", "OH and phenolic O of C₆H₄O₂", "OH and phenolic O of C₆H₄O₂"], "bonds_to_the_centre": [{"donor": "phenolic O of C₆H₄O₂", "B3LYP-D4_lengths_Å": [1.987, 1.989], "ωB97M-V_bond_orders": [0.67, 0.67]}, {"donor": "O", "B3LYP-D4_lengths_Å": [1.718], "ωB97M-V_bond_orders": [1.78]}, {"donor": "OH", "B3LYP-D4_lengths_Å": [1.898, 1.9], "ωB97M-V_bond_orders": [0.9, 0.9]}, {"donor": "H₂O", "B3LYP-D4_lengths_Å": [2.397], "ωB97M-V_bond_orders": [0.18]}], "ωB97M-V_charges_e": {"W": 2.12, "C₆H₄O₂": -0.96, "OH, on average": -0.34, "O": -0.62, "H₂O": 0.13}, "most_positive_proton": {"on": "O", "ωB97M-V_charge_e": 0.436, "B3LYP-D4_bond_length_Å": 0.972}, "ωB97M-V_levels_eV": {"highest filled": -8.208, "lowest empty": -0.08}, "ωB97M-V_dipole_D": 11.11, "ωB97M-V_SMD_solvation_energy_kJ_per_mol": -125.1, "CCSD_T1_diagnostic": 0.019, "B3LYP-D4_zero_point_energy_kJ_per_mol": 373.0, "symmetry_number": 1, "searched": {"relaxations by the learned potential": 528, "constitutions ranked by DFT": 63, "forms that DFT began to relax": 10}, "other_forms": [{"form": "[WO(C₆H₄O₂)(OH)₂]", "spin": "singlet", "shape": "square pyramidal", "donors": {"phenolic O of C₆H₄O₂": 2, "OH": 2, "O": 1}, "free_energy_above_it_with_no_outer_waters_kJ_per_mol": {"ωB97M-V": 15.1, "PBE0-D3(BJ)": 10.1, "r²SCAN-D4": 16.9, "LC-ωPBE-D3(BJ)": 12.2}}], "B3LYP-D4_harmonic_wavenumbers_cm⁻¹": "43 68 97 140 167 194 205 232 240 242 252 284 289 310 361 367 396 435 458 558 573 585 600 603 619 630 673 720 759 761 780 845 878 884 958 961 1002 1030 1107 1146 1214 1283 1284 1383 1485 1503 1590 1638 1642 3182 3192 3202 3206 3742 3767 3773 3818", "B3LYP-D4_atoms_Å": "W 0.000 0.000 0.000; O 1.206 -0.403 -1.527; C 0.755 -1.189 -2.531; C 1.476 -1.582 -3.654; C 0.833 -2.396 -4.601; C -0.494 -2.804 -4.417; C -1.218 -2.409 -3.280; C -0.579 -1.599 -2.346; O -1.122 -1.120 -1.202; H 2.511 -1.258 -3.787; H 1.380 -2.715 -5.492; H -0.976 -3.438 -5.164; H -2.253 -2.720 -3.123; O -1.282 -0.359 1.356; O -0.521 1.591 -0.388; O 1.543 0.461 1.005; O 0.793 -2.162 0.664; H -1.463 -1.264 1.660; H 2.242 -0.184 1.205; H 0.318 -2.906 0.257; H 0.782 -2.338 1.619", "its_clusters_with_outer_waters": [{"hydrogen_bonds_given_to_the_outer_waters": 4, "hydrogen_bonds_taken_from_them": 4, "ωB97M-V_charge_on_them_e": 0.2, "B3LYP-D4_bonds_to_the_centre_Å": {"phenolic O of C₆H₄O₂": [2.01, 2.034], "O": [1.727], "OH": [1.864, 1.876], "H₂O": [2.311]}, "ωB97M-V_chemical_potential_less_that_with_no_outer_waters_kJ_per_mol": -17.3}], "the_first_cluster's_B3LYP-D4_atoms_Å": "W 0.000 0.000 0.000; O 0.594 -1.159 -1.531; C -0.348 -1.765 -2.293; C -0.106 -2.716 -3.280; C -1.206 -3.260 -3.964; C -2.510 -2.855 -3.659; C -2.751 -1.896 -2.662; C -1.660 -1.358 -1.985; O -1.719 -0.444 -0.993; H 0.916 -3.027 -3.504; H -1.036 -4.009 -4.741; H -3.355 -3.290 -4.199; H -3.764 -1.576 -2.410; O -1.115 0.478 1.416; O 0.348 1.558 -0.661; O 1.634 -0.281 0.876; O -0.445 -2.129 0.783; H -1.902 -0.043 1.789; H 1.908 -1.104 1.414; H -0.048 -2.905 0.310; H -0.324 -2.342 1.748; O 0.320 -4.510 -0.225; H -0.294 -4.944 0.415; H -0.034 -4.683 -1.111; O -1.433 -5.147 1.795; H -2.175 -4.581 1.481; H -1.829 -5.999 2.036; O 2.950 -4.086 0.271; H 2.033 -4.393 0.072; H 3.491 -4.884 0.364; O 4.134 0.149 -0.437; H 3.323 0.227 0.102; H 3.953 -0.671 -0.950; O 3.215 -2.149 -1.739; H 2.294 -1.810 -1.712; H 3.222 -2.863 -1.065; O 2.399 -2.307 2.295; H 1.586 -2.646 2.729; H 2.655 -3.003 1.644; O -3.023 -3.060 0.822; H -2.138 -2.675 0.619; H -3.487 -3.098 -0.028; O -5.083 0.954 1.568; H -5.961 0.565 1.435; H -4.711 1.077 0.657; O -3.856 1.272 -0.849; H -3.103 0.637 -0.906; H -4.405 1.079 -1.624; O -1.902 -1.577 4.674; H -2.468 -1.259 3.931; H -2.503 -2.049 5.269; O -3.177 -0.780 2.384; H -3.301 -1.593 1.841; H -3.940 -0.184 2.164; O -0.130 -3.092 3.259; H -0.770 -2.609 3.841; H -0.578 -3.916 2.973"}], "run_times": ["a search by a learned potential (OrbMol-v2, with a cheap continuum), with single points by B3LYP-D4 in C-PCM water in PySCF, 4 runs (3 to 27 atoms): 18 to 630 s each on 8 vCPUs (AMD EPYC, Intel Xeon).", "relaxation of the likeliest forms by B3LYP-D4 in C-PCM water, in PySCF, 6 runs (13 to 24 atoms): 157 to 831 s each on 8 vCPUs (AMD EPYC).", "a search by a learned potential (OrbMol-v2, with a cheap continuum), with single points and forces by B3LYP-D4 in C-PCM water in PySCF, 3 runs (16 to 27 atoms): 152 to 1,327 s each on 8 vCPUs (AMD EPYC).", "relaxation of the likeliest forms by B3LYP-D4 in C-PCM water, in PySCF, 3 runs (3 to 14 atoms): 17 to 74 s each on 4 vCPUs (AMD EPYC, Intel Xeon).", "vibrations by B3LYP-D4 in C-PCM water, in PySCF, 7 runs (3 to 14 atoms): 5 to 383 s each on 4 vCPUs (AMD EPYC).", "def2-TZVPD single points in PySCF, in four functionals in SMD water, and in ωB97M-V also in C-PCM and a vacuum, 21 runs (3 to 21 atoms): 11 to 1,824 s each on 4 vCPUs (AMD EPYC, Intel Xeon).", "vibrations by B3LYP-D4 in C-PCM water, in PySCF, 7 runs (13 to 24 atoms): 168 to 850 s each on 16 vCPUs (AMD EPYC, Intel Xeon).", "a search for forms with more bound waters by a learned potential (OrbMol-v2, with a cheap continuum), with single points by B3LYP-D4 in C-PCM water in PySCF, 4 runs (16 to 24 atoms): 46 to 101 s each on 8 vCPUs (AMD EPYC).", "a search of outer waters by a learned potential (OrbMol-v2, with a cheap continuum), 10 runs (49 to 57 atoms): 545 to 1,326 s each on 32 vCPUs (AMD EPYC, Intel Xeon).", "relaxation with outer waters by B3LYP-D4 in C-PCM water, in PySCF, 16 runs (49 to 57 atoms): 469 to 1,874 s each on 16 vCPUs (AMD EPYC, Intel Xeon).", "a search of outer waters by a learned potential (OrbMol-v2, with a cheap continuum), with a closed-shell stand-in for the centre, 6 runs (49 to 57 atoms): 640 to 1,926 s each on 32 vCPUs (AMD EPYC, Intel Xeon).", "vibrations with outer waters by B3LYP-D4 in C-PCM water, in PySCF, 22 runs (49 to 57 atoms): 1,084 to 2,536 s each on 32 vCPUs (AMD EPYC, Intel Xeon).", "def2-TZVPD single points in PySCF, in three functionals in SMD water, 8 runs (49 to 50 atoms): 753 to 1,209 s each on 16 vCPUs (AMD EPYC, Intel Xeon).", "def2-TZVPD single points in PySCF, in four functionals in SMD water, and in ωB97M-V also in C-PCM and a vacuum, 5 runs (24 atoms): 645 to 715 s each on 8 vCPUs (AMD EPYC, Intel Xeon).", "def2-TZVPD single points in PySCF, in three functionals in SMD water, 2 runs (57 atoms): 1,312 to 1,314 s each on 32 vCPUs (AMD EPYC).", "a search by a learned potential (OrbMol-v2, with a cheap continuum), with single points by B3LYP-D4 in C-PCM water in PySCF, 3 runs (14 to 27 atoms): 101 to 696 s each on 16 vCPUs (AMD EPYC).", "a search by a learned potential (OrbMol-v2, with a cheap continuum), with single points and forces by B3LYP-D4 in C-PCM water in PySCF, 3 runs (16 to 27 atoms): 158 to 1,034 s each on 16 vCPUs (AMD EPYC, Intel Xeon)."]}